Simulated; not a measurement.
{"material": "Cu(001) on TaSi₂(10−11) (C40 structure)", "family": "metal films on silicides and a germanide", "design": {"metal": "Cu(001)", "substrate": "TaSi2(10-11)"}, "interface": "Cu(001) on TaSi₂(10−11) (C40 structure)", "metal_structure": "fcc", "model": "A clean film on a clean face, at 0 K. It is strained to a common cell with at least six of its atoms to a layer, and never to a smaller one or a multiple of that, even where the two lattices match, so it usually meets the face at many different sites. The work of adhesion is the work to part them, or twice the metal's surface energy if that is less. The contact angle follows from it by the Young–Dupré equation.", "method": "r²SCAN+rVV10 with PAW at 450 eV, in the DFT code. The learned potential PET-MAD searched for the face's reconstruction and the film's placing, and DFT relaxed the lowest that it found, with the ceramic's lower half held and the film's outer layers rigid. There is no dipole correction. Each material's crystal and surface energy, and an insulator's band edges, were calculated once beforehand, and aren't among this design's timed runs.", "check_against_measurements": {"summary": "No measurement of wetting was found for these crystals, so the values are unchecked. On insulating oxides and halides, the same method's changes were 0.73 J/m² off, against 0.84 for predicting none.", "properties": {}}, "caution": "Some of these results are doubtful; see the notes after them.", "work_of_adhesion_J_per_m2": 3.43, "work_to_part_J_per_m2": 3.43, "work_to_part_before_sides_relax_J_per_m2": 3.83, "work_to_part_by_PET_MAD_J_per_m2": 3.02, "given_back_as_sides_relax_J_per_m2": {"film": 0.34, "ceramic": 0.06}, "contact_angle_degrees": 46, "metal_surface_energy_J_per_m2": 2.02, "ceramic_surface_energy_mean_of_both_faces_J_per_m2": 2.44, "first_layer_above_highest_ceramic_atom_angstrom": 1.34, "first_layer_to_nearest_ceramic_atom": {"Cu–Si": {"least_angstrom": 2.34, "mean_angstrom": 2.37, "film_atoms": 6, "film_atoms_near_the_least": 6, "near_means_within_angstrom": 0.35}, "Cu–Ta": {"least_angstrom": 2.56, "mean_angstrom": 2.79, "film_atoms": 6, "film_atoms_near_the_least": 4, "near_means_within_angstrom": 0.35}}, "in_the_top_angstrom_of_a_cell_of_the_bare_face": "2 Si and 1 Ta", "area_angstrom2": 36.9, "film_principal_strains": [0.0256, -0.0535], "angle_as_laid_between_film_shortest_in_plane_bond_and_face_shortest_repeat_degrees": 0.0, "k_mesh": [6, 3, 1], "crystals": ["TaSi₂ is indexed in P6422, with a = 4.767 Å, c = 6.556 Å, as DFT relaxed it. It started from the Crystallography Open Database's entry 1532207, which PET-MAD relaxed first."], "structure_relaxed_by_PET_MAD": {"cell_angstrom": [[-1.402, 4.556, 0.0], [-8.105, 0.0, 0.0], [0.0, 0.0, 27.839]], "elements": ["Si", "Si", "Si", "Si", "Ta", "Ta", "Ta", "Si", "Si", "Si", "Si", "Si", "Si", "Ta", "Ta", "Ta", "Si", "Si", "Si", "Si", "Si", "Si", "Ta", "Ta", "Ta", "Si", "Si", "Cu", "Cu", "Cu", "Cu", "Cu", "Cu", "Cu", "Cu", "Cu", "Cu", "Cu", "Cu", "Cu", "Cu", "Cu", "Cu", "Cu", "Cu", "Cu", "Cu", "Cu", "Cu", "Cu", "Cu"], "positions_angstrom": [[-1.16, 0.934, 5.619], [-4.497, 4.147, 5.5], [-6.43, 0.596, 6.242], [-3.865, 2.437, 6.922], [-1.483, 3.309, 6.799], [-6.349, 3.065, 7.307], [-2.497, 0.501, 8.021], [-8.12, 1.24, 7.916], [-5.041, 0.942, 8.404], [-8.188, 3.775, 9.058], [-2.51, 3.059, 9.158], [-4.956, 3.47, 9.733], [-1.097, 0.849, 10.234], [-6.734, 1.668, 10.262], [-3.574, 1.396, 10.86], [-1.119, 3.396, 11.45], [-6.722, 4.118, 11.469], [-3.623, 3.891, 11.988], [-5.375, 2.148, 12.535], [-7.83, 1.403, 12.588], [-2.154, 1.806, 13.251], [-7.796, 3.745, 13.785], [-3.994, 0.034, 13.783], [-2.132, 4.34, 14.36], [-6.415, 1.709, 14.772], [-3.95, 2.57, 14.866], [-0.916, 2.17, 15.4], [-3.421, 5.151, 16.828], [-3.994, 7.494, 16.883], [-6.016, 5.711, 16.662], [-8.97, 5.844, 17.032], [-5.309, 3.472, 16.606], [-9.138, 8.388, 16.469], [-1.695, 4.359, 18.75], [-2.404, 6.661, 18.725], [-4.829, 5.863, 18.76], [-7.294, 5.078, 18.702], [-5.539, 8.14, 18.747], [-7.978, 7.375, 18.684], [-3.256, 5.106, 20.558], [-3.957, 7.384, 20.558], [-6.425, 6.625, 20.558], [-8.893, 5.865, 20.558], [-5.724, 4.347, 20.558], [-9.594, 8.143, 20.558], [-1.672, 4.347, 22.339], [-2.372, 6.625, 22.339], [-4.84, 5.865, 22.339], [-7.309, 5.106, 22.339], [-5.541, 8.143, 22.339], [-8.009, 7.384, 22.339]]}, "structure_relaxed_by_DFT": {"cell_angstrom": [[-1.402, 4.556, 0.0], [-8.105, 0.0, 0.0], [0.0, 0.0, 27.839]], "elements": ["Si", "Si", "Si", "Si", "Ta", "Ta", "Ta", "Si", "Si", "Si", "Si", "Si", "Si", "Ta", "Ta", "Ta", "Si", "Si", "Si", "Si", "Si", "Si", "Ta", "Ta", "Ta", "Si", "Si", "Cu", "Cu", "Cu", "Cu", "Cu", "Cu", "Cu", "Cu", "Cu", "Cu", "Cu", "Cu", "Cu", "Cu", "Cu", "Cu", "Cu", "Cu", "Cu", "Cu", "Cu", "Cu", "Cu", "Cu"], "positions_angstrom": [[-1.16, 0.934, 5.619], [-4.497, 4.147, 5.5], [-6.43, 0.596, 6.242], [-3.865, 2.437, 6.922], [-1.483, 3.309, 6.799], [-6.349, 3.065, 7.307], [-2.497, 0.501, 8.021], [-8.12, 1.24, 7.916], [-5.041, 0.942, 8.404], [-8.188, 3.775, 9.058], [-2.51, 3.059, 9.158], [-4.956, 3.47, 9.733], [-1.097, 0.849, 10.234], [-6.734, 1.668, 10.262], [-3.568, 1.398, 10.859], [-1.116, 3.389, 11.481], [-6.718, 4.127, 11.482], [-3.619, 3.898, 11.986], [-5.366, 2.175, 12.537], [-7.817, 1.394, 12.615], [-2.142, 1.807, 13.302], [-7.765, 3.729, 13.839], [-3.974, 0.065, 13.784], [-2.106, 4.33, 14.384], [-6.389, 1.682, 14.794], [-3.954, 2.591, 14.867], [-0.88, 2.157, 15.423], [-3.407, 5.137, 16.834], [-3.996, 7.471, 16.883], [-6.003, 5.702, 16.659], [-8.946, 5.836, 17.043], [-5.3, 3.465, 16.608], [-9.148, 8.364, 16.536], [-1.683, 4.35, 18.735], [-2.395, 6.652, 18.714], [-4.81, 5.864, 18.749], [-7.279, 5.098, 18.701], [-5.529, 8.139, 18.735], [-7.98, 7.388, 18.672], [-3.247, 5.108, 20.536], [-3.948, 7.386, 20.536], [-6.416, 6.627, 20.536], [-8.884, 5.868, 20.536], [-5.715, 4.349, 20.536], [-9.585, 8.146, 20.536], [-1.662, 4.349, 22.316], [-2.363, 6.627, 22.316], [-4.831, 5.868, 22.316], [-7.299, 5.108, 22.316], [-5.532, 8.146, 22.316], [-8.0, 7.386, 22.316]]}, "notes_on_the_results": {"warnings": ["The first layer's atoms have moved sideways against one another by 0.5 Å in rms, so that layer has turned or rearranged under the rest of the film, and the results are for that structure. In PET-MAD this placing takes 3.02 J/m² to part, against a median of 3.01 for all 16."]}, "run_times": ["search of a film's placings with PET-MAD (51 atoms): 69 s on 16 vCPUs (AMD EPYC).", "r²SCAN+rVV10 relaxation of a slab, 5 runs (24 to 51 atoms): 37 to 251 s each on 16 vCPUs (AMD EPYC, Intel Xeon)."]}